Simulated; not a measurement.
{"formula": "Mg8In3Sn2", "space_group": "Cmmm", "property": "Bader charges", "method": {"name": "r²SCAN, with Bader's analysis of the density", "program": "our DFT code", "known_error": "In our tests on over 100 crystals, our DFT code's and VASP's mean charges of an element differed by 0.01 e in the median, and by about 0.3 e at most, in perchlorates, where our DFT code's match a calculation with all the electrons."}, "notes": ["Sites are numbered by element in the order of the structure's list, and are given only where an element's atoms differ by 0.05 e or more.", "A Bader charge is not an oxidation state: in a salt it's usually smaller, and in an alloy it also counts how the atoms share the space.", "Our own script averages the atoms' charges, and gives any maximum of the density on a bond between two like atoms of a non-metal or metalloid to those atoms.", "Electrons between the atoms, as in an electride, count as an atom's unless the density has a maximum there.", "The values leave out spin–orbit coupling."], "structure": {"cell": {"a": 9.685, "b": 14.138, "c": 4.77}, "sites": [["Mg", "4i", 0, 0.1199, 0], ["Mg", "4i", 0, 0.3642, 0], ["Mg", "8q", 0.2459, 0.1289, 0.5], ["In", "2c", 0.5, 0, 0.5], ["In", "4g", 0.2511, 0, 0], ["Sn", "4j", 0, 0.2456, 0.5]], "relaxed_in": "r²SCAN", "starting_structure": "a calculated one from the Alexandria database"}, "values": {"mean_charges_e": {"Mg": 1.47, "In": -2.0, "Sn": -2.86}, "charges_of_unlike_sites_e": {"In1": -0.98, "In2": -2.52}, "mean_basin_volumes_Å3": {"Mg": 8.7, "In": 46.5, "Sn": 58.6}}, "ground_state": {"method": "r²SCAN", "program": "our DFT code", "energy_above_hull_meV_per_atom": 64, "magnetic_order": "none"}, "run_times": {"this_property": ["Our DFT code, r²SCAN single point with Bader charges (13 atoms, 288 k-points): 14 s on 16 vCPUs (AMD EPYC)."]}}